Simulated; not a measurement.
{"formula": "Ra2Ge", "space_group": "Pnma", "property": "optical response and colour of a metal", "method": {"name": "r²SCAN", "program": "dft", "known_error": "In our tests on 21 metals, its reflectance near 633 nm missed the measured one by 4 percentage points in the median, but by 19 to 28 in copper, TiN and AuAl₂, and in an earlier test by 38 in VN."}, "notes": ["The spectrum is that of independent particles, without local fields or spin–orbit coupling. The free electrons' damping isn't calculated, but taken as 0.1 eV. The transitions between bands are smeared by 0.1 eV, and their lifetimes, which would smooth peaks and dips, are left out.", "A reflectance is a flat surface's at normal incidence, and the colour is that of its mirror reflection in daylight. They and ε are means over polarisations. The film is free-standing and has that mean ε, and the sunlight is AM1.5G. The sphere is far smaller than the wavelength, and a value for a range is a mean over photon energy. The dip is the lowest clear local minimum from 390 to 750 nm, and its place is only rough.", "The remaining notes are on the crystal's structure and ground state.", "Nearly all the compounds of Ra from which the hull is built are copies of like elements' compounds, so a missing competing phase is likelier than usual.", "The ground state's two gaps alone don't show whether spin–orbit coupling has inverted the bands."], "caution": "Some of these results are doubtful; see the notes after them.", "values": {"unscreened_plasma_energy_of_free_electrons_eV": null, "polarisation_of_plasmon_and_onset": "none, as they are those of the mean ε", "lowest_plasmon_eV": null, "interband_onset_eV": null, "reflectance_percent": {"450 nm": 50, "550 nm": 49, "633 nm": 53, "650 nm": 53}, "permittivity_at_633_nm": {"ε1": 3.6, "ε2": 22}, "dip_in_reflectance": {"wavelength_nm": 400, "reflectance_percent": 47}, "interband_ε2": {"0.5 eV": 2.2, "0.75 eV": 3.9, "1 eV": 7.3, "1.25 eV": 15, "1.5 eV": 22, "2 eV": 21, "3 eV": 11, "5 eV": 3.0}, "colour_CIELAB": {"L*": 76, "a*": 2, "b*": 1, "C*": 2}, "sunlight_absorbed_by_an_opaque_piece_percent": 51, "daylight_through_a_10_nm_film_percent": 25, "width_of_hyperbolic_range_eV": 0.0, "absorption_of_a_small_sphere_in_water_um2_per_um3": {"400 to 700 nm": 16, "700 to 1350 nm": 2.9}, "mean_interband_ε2_from_800_to_2500_nm": 10}, "structure": {"cell": {"a": 8.786, "b": 5.602, "c": 10.51}, "sites": [["Ra", "4c", 0.0191, 0.25, 0.1678], ["Ra", "4c", 0.1428, 0.25, 0.5824], ["Ge", "4c", 0.2478, 0.25, 0.8991]], "relaxed_in": "r²SCAN", "starting_structure": "a guess, made by putting other elements into another crystal's structure, with its cell estimated from like compounds, by learned potentials and a fit to DFT's volumes"}, "ground_state": {"method": "r²SCAN", "program": "dft", "energy_above_hull_meV_per_atom": 0, "magnetic_order": "none"}, "notes_on_the_results": {"notes": ["In this method it is a semimetal, whose few free carriers depend on how the Fermi level is smeared. Their plasma energy comes out under 0.1 eV, which is too rough to count as a value, and the plasmon gets none either.", "Up to 8 eV, the mean ε₂ of the transitions between bands has a local peak of 24 at 1.8 eV. It is already over 1 at 0.3 eV, the lowest energy that is looked at, so no onset is given.", "At 633 nm, depending on the polarisation, it reflects 55% along a, 48% along b and 56% along c, a contrast of 9 points by the unrounded values.", "The absorption of a small sphere of it in water has no strong, clear peak between 0.5 and 5 eV, but rises to 152 μm² per μm³ by 5 eV. The sphere's plasmon needs ε₁ near −3.5 and a small ε₂.", "From 2.07 eV to 3.40 eV, ε₁ is negative for one polarisation and positive for another, and that is the widest of several such stretches. But to count as hyperbolic it has to be larger in size than ε₂ in both, and no such range is 0.05 eV wide. Within that stretch it comes nearest at 2.54 eV, where ε is −0.26 + 15i along a, 3.7 + 13i along b and −4.4 + 16i along c.", "The remaining notes are on the crystal's structure and ground state.", "The ground state's bands, in r²SCAN, touch or overlap only slightly, and that functional can close a real gap."]}, "run_times": {"this_property": ["r²SCAN single point with independent-particle optics (12 atoms, 120 k-points, 174 empty bands, k·p interpolation between the k-points): 84 min on 16 vCPUs (Intel Xeon)."]}}